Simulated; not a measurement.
{"formula": "GaTiI4", "space_group": "C2/m", "property": "electric field gradients and quadrupole couplings", "method": {"name": "r²SCAN+U+rVV10 (U = 1.4 eV on Ti)", "program": "dft", "known_error": "In our tests on 74 crystals, none a known magnet or with a U, 83 quadrupole couplings lay typically 10% from the measured ones, but small ones can be far off, and in four salts with nearly degenerate d orbitals Fe's Mössbauer splittings were mostly 1.6 to 3 times too large."}, "notes": ["The gradients are for atoms at rest. Vzz is the tensor's principal value of largest size. A coupling is the size of eQVzz/h, for the isotope's tabulated quadrupole moment Q (Stone, IAEA, INDC(NDS)-0833, 2021). A site's number counts its element's sites in the structure's order.", "Spin–orbit coupling is left out, which can move the gradients at and beside I. In our tests it moved some heavy elements' by next to nothing, and Bi's in Bi₂Se₃ by over half.", "The gradients are those of the magnetic state, whose order, uneven filling of the orbitals or slight distortion can give a site a gradient or an asymmetry that the structure's symmetry forbids. Where it makes a site's atoms differ, the largest is given. An NQR line leaves out the hyperfine field of that order, which would split it.", "The remaining notes are on the crystal's structure and ground state.", "In our tests on five chlorides and bromides, the gap in r²SCAN with a U was up to 1.5 eV too narrow.", "r²SCAN+U+rVV10 can choose the wrong magnetic order, or give one to a crystal that really has none.", "A U can give moments to a compound with one d electron that really has none, as it does the metal SrVO₃, and VO₂, whose ions really pair."], "caution": "Some of these results are doubtful; see the notes after them.", "values": {"sites": {"Ga": {"Vzz_1e21_V_per_m2": 0.91, "asymmetry": 0.84, "isotope": "69Ga", "quadrupole_coupling_size_MHz": 3.75, "highest_NQR_line_MHz": 2.08}, "Ti": {"Vzz_1e21_V_per_m2": 4.36, "asymmetry": 0.09, "isotope": "49Ti", "quadrupole_coupling_size_MHz": 26.0, "highest_NQR_line_MHz": 5.57}, "I1": {"Vzz_1e21_V_per_m2": -10.1, "asymmetry": 0.9, "Vzz_axis": "at 76° to its shortest bond (to Ti)", "isotope": "127I", "quadrupole_coupling_size_MHz": 168, "highest_NQR_line_MHz": 45.1}, "I2": {"Vzz_1e21_V_per_m2": 12.5, "asymmetry": 0.36, "Vzz_axis": "at 14° to its shortest bond (to Ti)", "isotope": "127I", "quadrupole_coupling_size_MHz": 207, "highest_NQR_line_MHz": 60.7}}}, "structure": {"cell": {"a": 15.06, "b": 4.205, "c": 7.666, "beta": 117.66}, "sites": [["Ga", "2a", 0, 0, 0], ["Ti", "2d", 0, 0.5, 0.5], ["I", "4i", 0.1217, 0, 0.7617], ["I", "4i", 0.3762, 0, 0.6766]], "relaxed_in": "r²SCAN+U+rVV10 (U = 1.4 eV on Ti)", "starting_structure": "a calculated one from the Alexandria database"}, "ground_state": {"method": "r²SCAN+U+rVV10", "program": "dft", "energy_above_hull_meV_per_atom": 51, "magnetic_order": "antiferromagnetic"}, "notes_on_the_results": {"notes": ["By Löwdin's projections, I1's p orbital along the axis of Vzz holds 1.78 electrons, and the two across it 1.75 each on average; I2's p orbital along the axis of Vzz holds 1.70 electrons, and the two across it 1.75 each on average. These counts move charge from anions to cations, so they compare only between sites with like neighbours, and to about 0.03 electron. In our tests an imbalance of under 0.2 electron followed the gradient poorly.", "Where the asymmetry is near 1, Vzz's sign and axis say little.", "The remaining notes are on the crystal's structure and ground state.", "The electrons with a U may settle in several states, and this is the lowest that a search found in this cell."]}, "run_times": {"this_property": ["r²SCAN+U+rVV10 single point with electric field gradients (12 atoms, 120 k-points, spin-polarised): 43 s on 16 vCPUs (Intel Xeon).", "r²SCAN+U+rVV10 single point (12 atoms, 120 k-points, spin-polarised): 1.7 min on 16 vCPUs (Intel Xeon).", "Together these used 39 vCPU-minutes."]}}